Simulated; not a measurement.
{"formula": "Pd3Pt3Ge2", "space_group": "Pmmm", "property": "electric field gradients and quadrupole couplings", "method": {"name": "r²SCAN", "program": "our DFT code", "known_error": "These runs use's own PAW data, which differ from the ground state's."}, "notes": ["The gradients are for atoms at rest. Vzz is the tensor's principal value of largest size. A coupling is the size of eQVzz/h, for the isotope's tabulated quadrupole moment Q (Stone, IAEA, INDC(NDS)-0833, 2021). A site's number counts its element's sites in the structure's order.", "Spin–orbit coupling is left out, which can move the gradients at and beside Pt. In our tests it moved some heavy elements' by next to nothing, and Bi's in Bi₂Se₃ by over half."], "caution": "Some of these results are doubtful; see the notes after them.", "values": {"sites": {"Pd1": {"Vzz_1e21_V_per_m2": -10.1, "asymmetry": 0.04, "isotope": "105Pd", "quadrupole_coupling_size_MHz": 161, "highest_NQR_line_MHz": 48.3}, "Pd2": {"Vzz_1e21_V_per_m2": -8.79, "asymmetry": 0.11, "isotope": "105Pd", "quadrupole_coupling_size_MHz": 140, "highest_NQR_line_MHz": 42.0}, "Pt1": {"Vzz_1e21_V_per_m2": -21.2, "asymmetry": 0.11, "Vzz_axis": "along a"}, "Pt2": {"Vzz_1e21_V_per_m2": -24.9, "asymmetry": 0.03, "Vzz_axis": "along b"}, "Pt3": {"Vzz_1e21_V_per_m2": -21.9, "asymmetry": 0.03, "Vzz_axis": "along b"}, "Ge": {"Vzz_1e21_V_per_m2": -0.14, "asymmetry": 0.78, "isotope": "73Ge", "quadrupole_coupling_size_MHz": 0.678, "highest_NQR_line_MHz": 0.107}}}, "structure": {"cell": {"a": 3.91, "b": 3.945, "c": 7.762}, "sites": [["Pd", "1a", 0, 0, 0], ["Pd", "2s", 0.5, 0, 0.2494], ["Pt", "1c", 0, 0, 0.5], ["Pt", "1f", 0.5, 0.5, 0], ["Pt", "1h", 0.5, 0.5, 0.5], ["Ge", "2r", 0, 0.5, 0.2479]], "relaxed_in": "r²SCAN", "starting_structure": "a guess, made by putting other elements into another crystal's structure, and relaxing or resizing it with learned potentials"}, "ground_state": {"method": "r²SCAN", "program": "our DFT code", "energy_above_hull_meV_per_atom": 88, "magnetic_order": "none"}, "notes_on_the_results": {"notes": ["By Löwdin's projections in our DFT code, Pt1's d orbitals hold 9.03 electrons, and dxy + dx²−y² − (dxz + dyz)/2 − dz² is −0.02, with z along the axis of Vzz; Pt2's d orbitals hold 9.06 electrons, and dxy + dx²−y² − (dxz + dyz)/2 − dz² is −0.06, with z along the axis of Vzz; Pt3's d orbitals hold 9.02 electrons, and dxy + dx²−y² − (dxz + dyz)/2 − dz² is −0.02, with z along the axis of Vzz. These counts move charge from anions to cations, so they compare only between sites with like neighbours, and to about 0.03 electron. A positive imbalance makes Vzz more positive, but uneven p orbitals, which aren't counted, often outweigh it.", "The gradient at Pd1, Pd2, Pt1, Pt2 and Pt3 is what is left of large parts that cancel. In our repeats of gradients over 0.3 × 10²¹ V/m² that passed our other checks, our DFT code's and VASP's sizes differed by over a quarter at 3 of 36 sites of Pd.", "At Pd1, Pd2 and Ge, a coarser mesh of k-points may change the gradient by up to a quarter, or by 0.04 × 10²¹ V/m² where it is small.", "We haven't compared a gradient at Pt1, Pt2 and Pt3 with measurement, so the known error doesn't cover it."]}, "run_times": {"this_property": ["Our DFT code, r²SCAN single point with electric field gradients (8 atoms, 3,328 k-points): 2.5 min on 4 vCPUs (Intel Xeon).", "Our DFT code, r²SCAN single point with electric field gradients on a coarser k-mesh as a check (8 atoms, 1,568 k-points): 1.9 min on 4 vCPUs (Intel Xeon).", "Our DFT code, r²SCAN single point (8 atoms, 800 k-points): 33 s on 4 vCPUs (AMD EPYC).", "Together these used 20 vCPU-minutes."]}}